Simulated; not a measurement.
{"material": "amorphous SiO₂/largely crystalline HfO₂ with an oxide layer of 50% Mg and 50% Sr", "family": "dipole layers between amorphous silica and largely crystalline hafnia", "design": {"dopant": "Mg", "codopant": "Sr", "share": 50}, "added_cations_1e14_per_cm2": {"Mg": 3.63, "Sr": 3.63}, "method": "Learned potentials made this structure. NEP89 quenched the two films, and PET-MAD relaxed them, and then, with every mass set to 25 u, melted the middle of the stack at 5000 K, held it at 3200 K for 4.5 ps, cooled it to 1400 K in 9 ps and then to 100 K, and relaxed it. r²SCAN at 500 eV (PAW, Γ point, dipole correction) then relaxed it for up to 12 steps, towards 0.12 eV/Å. Atoms tagged 0 stayed where the potentials put them, and those tagged 2 moved as one body. The undoped stacks' and crystalline oxides' values were calculated beforehand in the DFT code, with the same PAW files. A threshold shift is the vacuum step of a blank, which is the same stack with a layer of HfO₂, less this stack's.", "check_against_measurements": "This method missed its check: for six elements, differences between mean shifts were 0.32 V off, where 0.25 was allowed and predicting no change gives 0.44. That supports a large change's direction, and not its size. The other quantities are unchecked. Measured with Sr alone, in other stacks: the most negative of five caps of unknown dose (Kirsch et al., Applied Physics Letters, 2008), whose shifts were 0.25 to 0.6 V in size (Sivasubramani et al., VLSI Symposium 2007).", "limits": "There is no silicon channel, gate metal or fixed charge, and the layer was put at the interface by hand. The potentials have no explicit long-range electrostatics. PET-MAD's energies favour large dipoles more than r²SCAN's do, so it probably exaggerates differences between layers. The slab's free faces can set its gap. The melt's height is fixed by an assumed volume for each oxide, which the added thickness mostly repeats.", "note": "This is one small glass. Its step scatters from glass to glass by 0.6 to 1.2 V, depending on the layer, so only the mean of many is a prediction. A state's shares are as the DFT code divides it among the atoms, and another division would give other shares.", "zero_of_the_shifts": "The blank only adds HfO₂ to HfO₂, which should shift nothing, yet its vacuum step lies 0.26 ± 0.05 V from that of the stack with no layer, for an unknown cause. So the zero of these shifts is unsure by about that much, and those from the blank were mostly more negative than the measured ones.", "threshold_shift_of_all_cells_V": {"mean": -0.717, "standard_error": 0.08, "cells": 128, "mean_from_the_stack_with_no_layer": -0.452}, "r2SCAN": {"vacuum_step_hafnia_less_silica_eV": -1.119, "slab_gap_eV": 4.365, "highest_filled_state_shares": {"Si": 0.0, "O": 0.93, "Hf": 0.03, "Sr": 0.03, "Mg": 0.01}, "lowest_empty_state_shares": {"Si": 0.0, "O": 0.41, "Hf": 0.57, "Sr": 0.02, "Mg": 0.01}, "threshold_shift_V": -0.254, "largest_force_left_eV_per_angstrom": 0.083, "dopants": {"Mg": {"effective_coordination_number": 4.77, "oxygen_bond_angstrom": 2.032, "share_of_its_oxygens_on_Si": 0.35, "share_of_its_oxygens_on_Hf": 0.71}, "Sr": {"effective_coordination_number": 4.9, "oxygen_bond_angstrom": 2.489, "share_of_its_oxygens_on_Si": 0.65, "share_of_its_oxygens_on_Hf": 0.53}}, "Si_O_Si_bridges": 42, "oxygens_on_one_Si": 12, "O_O_bonds": 0}, "structure_from_the_learned_potentials": {"cell_angstrom": [10.5, 10.5, 29.0], "elements": "Si Si Si O Si O Si O O O O Si Si Si Si O O Si O Si Si O O Si O Si O O Si O O Si O Si O Si Si O Si Si Si O O O O O O O O Si O O O O Si O O O O O O O O O O O O O O O O O O Hf Hf O O O O O O O O O Hf O O O O O O O O Hf O O O Hf O Hf O O Hf O Hf Hf Hf O O O Hf O O Hf Hf O O Hf O O Hf Hf O O O Hf Hf O O Hf Hf O Hf O O O O Hf Hf O O Hf O O O Sr Mg O Sr O Mg O O Mg Sr Mg O O O Sr", "tags": "1011110001110111010111011010011010000100011100000101010010010000010101112111121121112221222121112212112211222222221122221121211112112121121212211111111111111111", "positions_angstrom": [[2.116, 8.043, 10.94], [4.583, 10.281, 6.42], [5.508, 6.083, 11.291], [2.369, 0.453, 12.856], [5.228, 10.263, 16.23], [8.384, 3.95, 10.373], [7.96, 3.932, 8.806], [3.571, 0.845, 5.662], [2.392, 4.998, 7.924], [9.425, 7.346, 10.954], [5.873, 6.939, 9.956], [6.419, 9.968, 12.313], [2.43, 1.911, 6.179], [3.328, 3.409, 13.261], [4.806, 3.24, 10.698], [3.026, 0.722, 10.17], [4.439, 0.126, 8.023], [10.048, 8.052, 12.304], [9.932, 1.533, 7.679], [7.533, 3.973, 11.756], [8.526, 10.428, 11.354], [1.195, 7.695, 12.262], [4.771, 2.489, 9.201], [3.349, 0.179, 11.656], [4.667, 4.836, 10.594], [3.667, 1.329, 8.825], [2.841, 6.804, 10.167], [2.744, 3.464, 5.751], [8.448, 7.494, 6.977], [3.29, 9.014, 11.48], [7.248, 9.437, 10.994], [3.612, 7.319, 6.707], [10.493, 5.152, 15.95], [7.721, 10.218, 6.239], [0.664, 5.128, 6.058], [2.115, 6.365, 8.756], [6.062, 6.389, 8.446], [8.966, 0.82, 10.089], [2.249, 4.91, 6.3], [8.604, 1.15, 8.532], [9.87, 1.815, 6.075], [8.226, 3.486, 13.104], [6.227, 8.992, 16.451], [4.841, 6.883, 12.504], [9.361, 3.34, 5.737], [0.924, 1.578, 5.61], [7.606, 2.42, 8.347], [9.434, 7.773, 8.255], [8.337, 8.736, 5.937], [10.266, 7.488, 9.572], [4.711, 6.505, 7.586], [3.631, 2.357, 14.483], [7.852, 10.403, 7.851], [6.254, 9.024, 13.564], [9.651, 4.77, 6.481], [9.295, 4.494, 8.054], [0.587, 6.145, 9.243], [6.132, 10.405, 5.894], [3.072, 6.178, 5.651], [0.954, 8.609, 9.913], [4.128, 8.732, 6.121], [7.008, 7.414, 7.671], [8.808, 6.131, 6.147], [6.715, 4.896, 8.435], [2.352, 7.602, 7.717], [6.035, 1.197, 16.238], [8.712, 0.802, 5.495], [9.76, 9.662, 12.063], [2.51, 1.845, 7.806], [7.611, 0.655, 12.566], [6.889, 5.456, 11.919], [9.628, 7.518, 13.728], [8.662, 1.646, 23.431], [2.909, 6.764, 19.389], [8.674, 10.497, 19.411], [2.04, 1.608, 19.375], [4.554, 1.63, 19.815], [8.631, 3.397, 21.477], [1.86, 10.189, 17.714], [3.495, 7.399, 14.673], [0.977, 8.632, 23.505], [4.52, 8.701, 19.876], [7.35, 8.888, 19.315], [1.797, 5.094, 19.654], [4.786, 5.134, 21.961], [8.665, 8.638, 23.441], [8.629, 10.385, 21.485], [1.458, 6.866, 17.825], [5.906, 3.388, 21.665], [3.416, 1.639, 23.443], [8.634, 6.896, 21.475], [4.251, 6.961, 17.871], [0.661, 6.89, 21.676], [0.621, 1.609, 17.832], [4.664, 10.337, 17.827], [7.364, 1.427, 19.209], [3.417, 8.629, 23.431], [7.375, 6.887, 23.057], [1.287, 1.754, 15.882], [10.042, 5.142, 21.962], [4.227, 3.211, 17.724], [3.624, 2.735, 11.748], [7.37, 3.392, 23.057], [3.382, 6.868, 21.483], [8.481, 7.043, 19.305], [3.146, 10.365, 19.335], [10.042, 8.637, 21.974], [3.376, 10.391, 21.486], [3.377, 3.378, 21.477], [3.415, 5.125, 23.437], [10.042, 1.64, 21.969], [0.975, 1.64, 23.499], [0.972, 5.14, 23.495], [7.373, 10.389, 23.065], [5.323, 5.137, 17.57], [9.923, 1.546, 19.861], [0.654, 3.39, 21.679], [2.126, 10.386, 23.074], [6.226, 8.635, 23.489], [0.655, 10.387, 21.691], [5.783, 1.956, 18.183], [4.786, 5.96, 14.538], [6.221, 5.138, 23.486], [9.409, 7.44, 17.593], [8.662, 5.146, 23.428], [0.305, 4.976, 17.869], [5.708, 8.311, 18.323], [9.807, 10.388, 17.736], [6.289, 5.894, 15.837], [2.125, 6.882, 23.068], [3.01, 3.445, 19.401], [2.007, 8.622, 19.68], [4.785, 1.639, 21.967], [9.86, 8.647, 19.856], [6.223, 1.645, 23.49], [9.437, 5.23, 19.501], [6.719, 3.73, 18.147], [4.793, 8.633, 21.964], [0.583, 8.67, 18.197], [5.901, 10.389, 21.68], [6.736, 6.532, 18.467], [2.126, 3.386, 23.066], [5.907, 6.884, 21.666], [4.416, 5.079, 19.666], [9.745, 3.115, 17.72], [8.025, 7.541, 15.481], [4.281, 8.69, 13.516], [6.247, 2.934, 11.426], [10.249, 3.253, 14.544], [1.926, 4.132, 13.558], [2.549, 0.738, 14.738], [4.984, 0.253, 12.06], [4.125, 10.13, 15.097], [2.889, 3.272, 16.138], [1.361, 6.46, 14.547], [8.491, 3.244, 19.307], [3.856, 4.977, 16.0], [1.737, 3.544, 17.723], [4.687, 4.315, 13.4], [6.153, 2.253, 13.966]]}, "structure_after_r2SCAN": {"cell_angstrom": [10.5, 10.5, 29.0], "elements": "Si Si Si O Si O Si O O O O Si Si Si Si O O Si O Si Si O O Si O Si O O Si O O Si O Si O Si Si O Si Si Si O O O O O O O O Si O O O O Si O O O O O O O O O O O O O O O O O O Hf Hf O O O O O O O O O Hf O O O O O O O O Hf O O O Hf O Hf O O Hf O Hf Hf Hf O O O Hf O O Hf Hf O O Hf O O Hf Hf O O O Hf Hf O O Hf Hf O Hf O O O O Hf Hf O O Hf O O O Sr Mg O Sr O Mg O O Mg Sr Mg O O O Sr", "tags": "1011110001110111010111011010011010000100011100000101010010010000010101112111121121112221222121112212112211222222221122221121211112112121121212211111111111111111", "positions_angstrom": [[2.096, 8.038, 10.932], [4.583, 10.281, 6.42], [5.442, 6.059, 11.241], [2.207, 0.444, 12.691], [5.06, 10.087, 16.002], [8.356, 3.951, 10.378], [7.96, 3.932, 8.806], [3.571, 0.845, 5.662], [2.392, 4.998, 7.924], [9.416, 7.323, 10.943], [5.845, 6.95, 9.946], [6.323, 9.961, 12.192], [2.43, 1.911, 6.179], [3.208, 3.325, 13.163], [4.746, 3.242, 10.668], [2.967, 0.68, 10.1], [4.439, 0.126, 8.023], [10.028, 8.055, 12.283], [9.932, 1.533, 7.679], [7.449, 3.962, 11.723], [8.466, 10.409, 11.31], [1.176, 7.711, 12.252], [4.771, 2.489, 9.201], [3.288, 0.176, 11.589], [4.623, 4.83, 10.512], [3.667, 1.329, 8.825], [2.826, 6.796, 10.172], [2.744, 3.464, 5.751], [8.448, 7.494, 6.977], [3.289, 9.001, 11.448], [7.182, 9.465, 10.873], [3.612, 7.319, 6.707], [10.201, 5.008, 15.745], [7.721, 10.218, 6.239], [0.664, 5.128, 6.058], [2.115, 6.365, 8.756], [6.062, 6.389, 8.446], [8.958, 0.834, 10.088], [2.249, 4.91, 6.3], [8.604, 1.15, 8.532], [9.87, 1.815, 6.075], [8.089, 3.454, 13.081], [5.999, 8.774, 16.213], [4.704, 6.798, 12.443], [9.361, 3.34, 5.737], [0.924, 1.578, 5.61], [7.606, 2.42, 8.347], [9.434, 7.773, 8.255], [8.337, 8.736, 5.937], [10.26, 7.476, 9.567], [4.711, 6.505, 7.586], [3.499, 2.237, 14.35], [7.852, 10.403, 7.851], [6.13, 8.951, 13.378], [9.651, 4.77, 6.481], [9.295, 4.494, 8.054], [0.585, 6.139, 9.235], [6.132, 10.405, 5.894], [3.072, 6.178, 5.651], [0.944, 8.601, 9.897], [4.128, 8.732, 6.121], [7.008, 7.414, 7.671], [8.808, 6.131, 6.147], [6.715, 4.896, 8.435], [2.352, 7.602, 7.717], [5.9, 0.994, 16.043], [8.712, 0.802, 5.495], [9.699, 9.645, 12.02], [2.51, 1.845, 7.806], [7.542, 0.606, 12.525], [6.819, 5.448, 11.888], [9.61, 7.533, 13.708], [8.36, 1.462, 23.171], [2.637, 6.589, 19.128], [8.408, 10.3, 19.154], [1.763, 1.42, 19.11], [4.265, 1.438, 19.56], [8.33, 3.213, 21.216], [1.623, 9.988, 17.443], [3.348, 7.348, 14.592], [0.675, 8.448, 23.244], [4.239, 8.531, 19.612], [7.09, 8.699, 19.056], [1.525, 4.926, 19.401], [4.484, 4.95, 21.701], [8.363, 8.455, 23.18], [8.327, 10.202, 21.224], [1.221, 6.691, 17.524], [5.604, 3.204, 21.404], [3.114, 1.455, 23.183], [8.332, 6.712, 21.215], [4.004, 6.777, 17.647], [0.36, 6.707, 21.415], [0.353, 1.419, 17.587], [4.432, 10.162, 17.568], [7.083, 1.212, 18.976], [3.115, 8.446, 23.171], [7.074, 6.704, 22.797], [1.069, 1.584, 15.662], [9.74, 4.959, 21.702], [3.974, 3.024, 17.483], [3.51, 2.718, 11.63], [7.068, 3.208, 22.797], [3.08, 6.684, 21.223], [8.21, 6.858, 19.075], [2.883, 10.178, 19.071], [9.74, 8.454, 21.714], [3.074, 10.207, 21.226], [3.075, 3.195, 21.217], [3.113, 4.942, 23.177], [9.74, 1.456, 21.709], [0.673, 1.456, 23.239], [0.67, 4.956, 23.235], [7.071, 10.206, 22.805], [5.084, 4.945, 17.396], [9.64, 1.365, 19.594], [0.352, 3.206, 21.418], [1.824, 10.202, 22.814], [5.924, 8.452, 23.228], [0.353, 10.203, 21.431], [5.52, 1.76, 17.955], [4.574, 5.859, 14.433], [5.919, 4.955, 23.226], [9.162, 7.218, 17.374], [8.36, 4.963, 23.168], [0.012, 4.793, 17.651], [5.448, 8.124, 18.084], [9.553, 10.194, 17.479], [6.087, 5.706, 15.688], [1.823, 6.698, 22.808], [2.73, 3.256, 19.146], [1.724, 8.437, 19.422], [4.483, 1.456, 21.707], [9.594, 8.464, 19.6], [5.921, 1.461, 23.23], [9.169, 5.039, 19.284], [6.474, 3.529, 17.933], [4.491, 8.45, 21.704], [0.327, 8.483, 17.941], [5.599, 10.205, 21.42], [6.458, 6.335, 18.297], [1.824, 3.202, 22.806], [5.606, 6.7, 21.406], [4.139, 4.889, 19.422], [9.478, 2.931, 17.461], [7.851, 7.33, 15.26], [4.177, 8.57, 13.394], [6.181, 2.929, 11.384], [10.107, 3.122, 14.348], [1.824, 4.062, 13.507], [2.385, 0.62, 14.575], [4.922, 0.316, 11.963], [3.967, 10.016, 14.859], [2.633, 3.151, 15.92], [1.222, 6.403, 14.605], [8.224, 3.023, 19.061], [3.597, 4.854, 15.832], [1.462, 3.379, 17.484], [4.575, 4.214, 13.291], [6.038, 2.202, 13.886]]}, "run_times": ["melt and quench of 2 cells with the learned potential PET-MAD, 64 runs (160 atoms): 1,977 to 6,755 s each on 4 vCPUs (AMD EPYC, Intel Xeon).", "r²SCAN relaxation, 128 runs (160 atoms): 87 to 1,146 s each on 16 vCPUs (AMD EPYC, Intel Xeon).", "HSE06 single point, 4 runs (160 atoms): 406 to 487 s each on 16 vCPUs (AMD EPYC)."]}